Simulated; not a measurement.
{"formula": "Mg2Fe7O12", "space_group": "C2/c", "property": "magnetic ground state among collinear orders", "method": {"name": "r²SCAN+U (U = 2.5 eV on Fe)", "program": "dft", "known_error": "On oxides and halides with a U in our tests, it told rightly whether a magnet has a net moment or is an antiferromagnet in 158 of 184, missed measured ordered moments by 0.3 μB on average, and gave an order to 10 of 11 that really have none. Its competing phases and elements may have used any of our builds. Put on one zero, their energies agreed within 0.13 meV per atom in nine of ten, but about one magnetic run in fifty ended in another state."}, "notes": ["The moments are spins alone, and a site's is that within a sphere whose radius is about 0.4 of its atom's shortest bond.", "A label such as Fe1 counts that element's sites, in the structure's order.", "In our tests on oxides, the gap in r²SCAN with a U missed measured ones by 0.5 eV on average, and was about as often too wide as too narrow."], "caution": "Some of these results are doubtful; see the notes after them.", "structure": {"cell": {"a": 8.418, "b": 8.381, "c": 13.321, "beta": 108.99}, "sites": [["Mg", "8f", 0.0819, 0.2487, 0.1672], ["Fe", "4a", 0, 0, 0], ["Fe", "4c", 0.25, 0.25, 0], ["Fe", "4e", 0, 0.8727, 0.25], ["Fe", "8f", 0.1713, 0.4963, 0.3344], ["Fe", "8f", 0.1629, 0.3738, 0.5851], ["O", "8f", 0.0116, 0.243, 0.0024], ["O", "8f", 0.0771, 0.4971, 0.1733], ["O", "8f", 0.0936, 0.0028, 0.1685], ["O", "8f", 0.1622, 0.26, 0.332], ["O", "8f", 0.1744, 0.259, 0.8401], ["O", "8f", 0.2569, 0.0075, 0.0033]], "relaxed_in": "r²SCAN+U (U = 2.5 eV on Fe)", "starting_structure": "a calculated one from the Materials Project"}, "values": {"magnetic_order": "ferrimagnetic", "kind_of_order_is_decided_in_this_method": true, "net_moment_μB_per_formula_unit": 4.0, "magnetisation_T": 0.21, "site_moments_μB": {"Fe1": 3.42, "Fe2": 3.96, "Fe3": -3.75, "Fe4": 3.91, "Fe5": -3.76, "O2": 0.04, "O4": -0.03, "O5": 0.05, "O6": 0.08}, "list_of_orders": [{"order": "the ground state's order (spins opposed in none of the Fe1–Fe4 pairs at 2.94 Å, none of the Fe1–Fe2 pairs at 2.99 Å, none of the Fe4–Fe4 pairs at 3.04 Å and all of the Fe4–Fe5 pairs at 3.44 Å)", "energy_meV_per_magnetic_atom": -202}, {"order": "spins opposed in all of the Fe1–Fe4 pairs at 2.94 Å, all of the Fe1–Fe2 pairs at 2.99 Å, none of the Fe4–Fe4 pairs at 3.04 Å and all of the Fe4–Fe5 pairs at 3.44 Å", "energy_meV_per_magnetic_atom": -161}, {"order": "spins opposed in none of the Fe1–Fe4 pairs at 2.94 Å, none of the Fe1–Fe2 pairs at 2.99 Å, all of the Fe4–Fe4 pairs at 3.04 Å and all of the Fe4–Fe5 pairs at 3.44 Å", "energy_meV_per_magnetic_atom": -156}, {"order": "parallel spins", "energy_meV_per_magnetic_atom": 0}]}, "ground_state": {"method": "r²SCAN+U", "program": "dft", "energy_above_hull_meV_per_atom": 0}, "notes_on_the_results": {"notes": ["By their coarse meshes of k-points, the list's energies can be several meV off.", "Spins are parallel out to 3.02 Å, and opposed in all of the Fe4–Fe5 pairs at 3.43 Å and in all of the Fe2–Fe5 pairs at 3.45 Å.", "This is the lowest state found from 89 collinear starts. The list's distances and energies, per Fe, are from rougher runs with fewer k-points, on the structure relaxed from parallel spins. With the two compared states relaxed and with the full k-points, this state lies 212 meV per Fe below parallel spins. The list leaves out further states, from −154 up.", "The electrons with a U may settle in several states, and this is the lowest that a search found in this cell."]}}